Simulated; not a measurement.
{"formula": "Ca2SiO3Cl2", "space_group": "I4/m", "property": "spin–orbit splittings at the band edges", "method": {"name": "r²SCAN with spin–orbit coupling", "program": "dft", "known_error": "In our tests on 11 semiconductors with no atom heavier than tellurium, r²SCAN's split-off energies were typically 5% under the measured ones (in Carrier and Wei, arXiv:cond-mat/0403409), while its gaps are usually too narrow, and its spin splittings have had only one test against measurement (Sakano et al., arXiv:1205.3005)."}, "notes": ["The bands, and so the gap, were made self-consistent with spin–orbit coupling, with no atom moved.", "The crystal has an inversion, which with time reversal keeps every level twofold, so no band's spins are split.", "Coordinates of k are in the reciprocal axes of the conventional cell.", "The remaining notes are on the crystal's structure and ground state.", "A measured crystal that otherwise matches it is reported with a distortion to a lower symmetry, which the calculated one lacks.", "The gap in r²SCAN is typically 20 to 30% too narrow, by our tests."], "values": {"r²SCAN_gap_without_the_coupling_eV": 5.94, "r²SCAN_gap_with_the_coupling_eV": 5.94, "valence_top_at": "zone-boundary point k = (1, 0, 0)", "conduction_bottom_at": "Γ", "valence_spin_splitting_meV": 0, "valence_spin_splitting_coefficient_α_eV_Å": 0, "conduction_spin_splitting_meV": 0, "conduction_spin_splitting_coefficient_α_eV_Å": 0}, "structure": {"cell": {"a": 10.701, "c": 9.355}, "sites": [["Ca", "16i", 0.0805, 0.2522, 0.2349], ["Si", "8h", 0.312, 0.3969, 0], ["O", "8h", 0.3274, 0.5502, 0], ["O", "16i", 0.1369, 0.7501, 0.3491], ["Cl", "4d", 0, 0.5, 0.25], ["Cl", "4e", 0, 0, 0.2126], ["Cl", "8h", 0.0803, 0.7423, 0]], "relaxed_in": "r²SCAN", "starting_structure": "a measured one from the Crystallography Open Database"}, "ground_state": {"method": "r²SCAN", "program": "dft", "energy_above_hull_meV_per_atom": 0, "magnetic_order": "none"}, "notes_on_the_results": {"notes": ["Without the coupling, neither edge is a threefold level that lies clear of the other bands, so no split-off energy is given.", "The remaining notes are on the crystal's structure and ground state.", "The crystal's relaxation began in space group I4 with 32 atoms in the primitive cell, and ended within 0.03 Å of the higher symmetry of space group I4/m."]}, "run_times": {"this_property": ["r²SCAN+SOC single point with band energies (32 atoms, 3×3×3 k-mesh, with a search for the band edges over many further k-points): 30 s on 16 vCPUs (AMD EPYC)."]}}